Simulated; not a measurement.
{"formula": "Ca3Mg7Zn4", "space_group": "C2/m", "property": "optical response and colour of a metal", "method": {"name": "r²SCAN", "program": "dft", "known_error": "In our tests on 21 metals, its reflectance near 633 nm missed the measured one by 4 percentage points in the median, but by 19 to 28 in copper, TiN and AuAl₂, and in an earlier test by 38 in VN."}, "notes": ["The spectrum is that of independent particles, without local fields or spin–orbit coupling. The free electrons' damping isn't calculated, but taken as 0.1 eV. The transitions between bands are smeared by 0.1 eV, and their lifetimes, which would smooth peaks and dips, are left out.", "A reflectance is a flat surface's at normal incidence, and the colour is that of its mirror reflection in daylight. They and ε are means over polarisations. The film is free-standing and has that mean ε, and the sunlight is AM1.5G. The sphere is far smaller than the wavelength, and a value for a range is a mean over photon energy.", "The lowest plasmon is taken as the first energy at which ε₁ rises through zero with an ε₂ under 2, or under 5 if that zero is sharp. The strongest peak of energy loss can lie far higher. Over 8 eV ε₁ often grazes zero, so the plasmon can be many eV wide, and another zero could have counted. Its energy hasn't been tested against measurement."], "values": {"unscreened_plasma_energy_of_free_electrons_eV": 4.83, "least_unscreened_plasma_energy_over_polarisations_eV": 3.94, "polarisation_of_plasmon_and_onset": "in the direction in which the crystal conducts best", "lowest_plasmon_eV": 10.93, "interband_onset_eV": null, "reflectance_percent": {"450 nm": 69, "550 nm": 75, "633 nm": 80, "650 nm": 80}, "permittivity_at_633_nm": {"ε1": -17, "ε2": 9.8}, "interband_ε2": {"0.5 eV": 122, "0.75 eV": 63, "1 eV": 39, "1.25 eV": 27, "1.5 eV": 17, "2 eV": 9.1, "3 eV": 5.5, "5 eV": 3.0}, "plasmonic_quality_−ε1/ε2_at_633_nm": 1.7, "colour_CIELAB": {"L*": 90, "a*": 2, "b*": 5, "C*": 5}, "sunlight_absorbed_by_an_opaque_piece_percent": 21, "daylight_through_a_10_nm_film_percent": 36, "width_of_hyperbolic_range_eV": 0.0, "absorption_of_a_small_sphere_in_water_um2_per_um3": {"400 to 700 nm": 20, "700 to 1350 nm": 2.5}, "mean_interband_ε2_from_800_to_2500_nm": 47}, "structure": {"cell": {"a": 16.77, "b": 4.458, "c": 10.658, "beta": 124.95}, "sites": [["Ca", "2a", 0, 0, 0], ["Ca", "4i", 0.3071, 0, 0.2963], ["Mg", "2c", 0, 0, 0.5], ["Mg", "4i", 0.1647, 0, 0.4261], ["Mg", "4i", 0.3192, 0, 0.9856], ["Mg", "4i", 0.4897, 0, 0.7041], ["Zn", "4i", 0.112, 0, 0.8233], ["Zn", "4i", 0.3374, 0, 0.7395]], "relaxed_in": "r²SCAN", "starting_structure": "a calculated one from the Alexandria database"}, "ground_state": {"method": "r²SCAN", "program": "dft", "energy_above_hull_meV_per_atom": 21, "magnetic_order": "none"}, "notes_on_the_results": {"notes": ["The free electrons' plasma energy is 4.83 eV (5.9 along b, 4.5 nearly perpendicular to the bc plane and 3.9 at 10° from c). The plasmon is given for light polarised in the direction in which the crystal conducts best. With the transitions between bands, the lowest plasmon lies at 10.93 eV, where that polarisation's ε₁ rises through zero and ε₂, with the free electrons' part, is 0.21.", "For light polarised in the direction in which the crystal conducts best, the ε₂ of the transitions between bands is already over 1 at 0.3 eV, the lowest energy that is looked at, so no onset is given. A clear window, in which it stays under 1 just above the plasmon, is looked for only where the plasmon lies under 5 eV.", "At 633 nm, depending on the polarisation, the reflectance runs from 76 to 82%, a contrast of 6 points.", "The absorption of a small sphere of it in water has no strong, clear peak between 0.5 and 5 eV, but rises to 170 μm² per μm³ by 5 eV. The sphere's plasmon needs ε₁ near −3.5 and a small ε₂."]}, "run_times": {"this_property": ["r²SCAN single point with independent-particle optics (14 atoms, 200 k-points, 100-point k-mesh for the optics, 184 bands, k·p interpolation between the k-points): 54 s on 16 vCPUs (AMD EPYC)."]}}